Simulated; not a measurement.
{"formula": "LuB2", "space_group": "P6/mmm", "property": "relaxed structure and ground state", "method": {"name": "vdW-DF2", "program": "VASP 6.6.1", "in_general": "The crystal is relaxed with density functional theory in VASP, a plane-wave PAW code, using vdW-DF2, a nonlocal van der Waals functional, with spin. DFT starts from a learned potential's guess (PET-MAD or PET-OMat) where that lies near the starting structure, and from the starting structure too where the guess goes far. A few collinear magnetic orders are tried wherever a moment survives, and the relaxation keeps the starting symmetry unless such an order lowers it. All this is at 0 K, for perfectly ordered crystals, without zero-point energy, spin–orbit coupling or a Hubbard U. VASP gives the energies, forces and stresses, and our own optimiser moves the atoms and the cell, with the stress corrected for the finite cutoff."}, "values": {"volume_Å3_per_atom": 11.63, "density_g_per_cm3": 9.35, "formation_energy_eV_per_atom": -0.548, "band_gap_eV": 0.0, "magnetic_order": "none"}, "structure": {"cell": {"a": 3.261, "c": 3.79}, "sites": [["Lu", "1a", 0, 0, 0], ["B", "2d", "1/3", "2/3", 0.5]], "relaxed_in": "vdW-DF2", "starting_structure": "a measured one from the Crystallography Open Database", "before_relaxation": {"space_group": "P6/mmm", "cell": {"a": 3.244, "c": 3.706}, "sites": [["Lu", "1a", 0, 0, 0], ["B", "2d", "1/3", "2/3", 0.5]]}}, "measured": ["Measured at an unlisted temperature: a = 3.244 Å and c = 3.706 Å (High Temperatures-High Pressures 22, 453, 1990; COD 1510749). The relaxed volume is 3.3% larger."], "notes_on_the_results": {"notes": ["Relaxed LuB₂: space group P6/mmm, 3 atoms in the primitive cell, 11.63 Å³ per atom, 9.35 g/cm³", "Neighbours: Lu has 12 B at 2.67 Å and 6 Lu at 3.26 Å. B has 3 B at 1.88 Å and 6 Lu at 2.67 Å.", "Formation energy: −0.548 eV per atom, from hcp Lu (space group P6_3/mmc) and α-rhombohedral B (space group R-3m).", "Magnetism: no moments. No lower state came from starting with parallel spins.", "Band gap (vdW-DF2): none, so it is a metal. The density of states at the Fermi level, averaged over about 0.1 eV, is 0.30 per eV per atom."]}, "run_times": {"this_calculation": ["VASP, vdW-DF2 single point, 3 runs (3 atoms, light settings): from 16 s (900 k-points) to 25 s (900 k-points, spin-polarised) on 16 vCPUs, summing to 66 s.", "The learned potential PET-OMat, finite-difference Hessian to precondition DFT's relaxation, 2 runs (3 atoms): 10 s each on 4 vCPUs (AMD EPYC).", "VASP, vdW-DF2 relaxation, 2 runs (3 atoms, 3 steps): 39 s (648 k-points) and 1.8 min (3,584 k-points) on 16 vCPUs.", "VASP, vdW-DF2 single point with band energies (3 atoms, 1,584 k-points, bands at 248 k-points): 30 s on 16 vCPUs (Intel Xeon).", "Together these used 67 vCPU-minutes."]}}